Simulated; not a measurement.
{"formula": "NaZnInF4", "space_group": "P2_1/m", "property": "effective masses", "method": {"name": "r²SCAN without spin–orbit coupling or phonons, as the bare bands' conductivity masses, averaged over each edge's carriers at 300 K", "program": "The DFT code and BoltzTraP2 26.3.1", "known_error": "We have no test on bands as narrow as its holes', whose masses depend strongly on the functional, and whose real carriers often hop as small polarons, while in our tests the electrons' masses of 12 semiconductors were 8% off HSE06's."}, "notes": ["A carrier's mass is the harmonic mean over directions.", "The distance to the next band is the least at one k-point, among the states within 0.1 eV of the edge.", "Coordinates of k are in the reciprocal axes of the conventional cell.", "The remaining notes are on the crystal's structure and ground state.", "The gap of a halide in r²SCAN is typically 25 to 35% too narrow, by our tests."], "values": {"electron_mass_mₑ": 0.87, "electron_masses_by_direction_mₑ": {"normal to the ab plane": 0.51, "along a": 1.1, "along b": 1.6}, "electron_density_of_states_mass_mₑ": 1.0, "effective_density_of_conduction_states_at_300_K_per_cm3": 2.6e+19, "conduction_bottom_at": "zone-boundary point k = (0, 0, 0.5)", "distance_to_the_next_conduction_band_eV": 1.31, "hole_mass_mₑ": 3.4, "hole_masses_by_direction_mₑ": {"at 11° from a": 1.9, "along b": 4.9, "at 11° from the normal to the ab plane": 5.6}, "hole_density_of_states_mass_mₑ": 3.7, "effective_density_of_valence_states_at_300_K_per_cm3": 1.8e+20, "valence_top_at": "Γ", "distance_to_the_next_valence_band_eV": 0.66}, "structure": {"cell": {"a": 5.039, "b": 5.346, "c": 7.745, "beta": 95.01}, "sites": [["Na", "2e", 0.2179, 0.25, 0.4756], ["Zn", "2e", 0.7176, 0.25, 0.1379], ["In", "2e", 0.8102, 0.25, 0.8229], ["F", "2e", 0.3628, 0.25, 0.2034], ["F", "2e", 0.6441, 0.25, 0.5754], ["F", "4f", 0.1009, 0.0068, 0.7142]], "relaxed_in": "r²SCAN", "starting_structure": "a calculated one from the Alexandria database"}, "ground_state": {"method": "r²SCAN", "program": "dft", "energy_above_hull_meV_per_atom": 43, "magnetic_order": "none"}, "run_times": {"this_property": ["r²SCAN single point with band energies, 5 runs (14 atoms, 48 k-points): from 8 s (bands at 78 k-points) to 17 s (bands at 298 k-points) on 16 vCPUs (Intel Xeon), summing to 73 s.", "BoltzTraP2, band interpolation and Boltzmann transport (14 atoms, 4 bands, 595 irreducible k-points): 6 s on 4 vCPUs (AMD EPYC).", "Together these used 20 vCPU-minutes."]}}